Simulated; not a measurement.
{"formula": "Ti3AsN2", "space_group": "P6_3/mmc", "property": "orbital make-up of the electronic states", "method": {"name": "r²SCAN, with Löwdin's projections of the states", "program": "our DFT code", "known_error": "In our tests on 61 crystals, our DFT code and VASP agreed within 0.05 eV on a centre and 1 point on a share nine times in ten, but another choice of orbitals often changes a share by 10 to 60% of itself, and typically moves a centre by 0.1 eV, or by 0.3 for an early metal's d and 0.7 for a metal's p."}, "notes": ["Our DFT code projects the states on free atoms' orbitals, made orthogonal by Löwdin's method, and our own script averages over energy, so counts and shares are approximate.", "A shell's centre is the mean energy of the middle 80% of its filled states, over all its element's atoms, and its marks are the means around their 10% and 90% points. Its count includes its share of the bonds, so a formally empty shell has one too.", "What a shell has below the lowest energy that is counted, as in the 2s bands of N, O and F, is left out, so its count can be short.", "Energies are from the Fermi level, and states are counted down to −12 eV, or −17 for As 4s. A shell may have gaps between its marks, so its centre is a mean and needn't be a level. Weight in a distant band can pull a mark far out, and the centre too.", "Densities of states are of both spins, and are converged to about 5%, except beside narrow peaks and in dips. Those at the Fermi level are averaged over about 0.1 eV, so beside a steep edge they take in its tail.", "The rest of the states lies in shells that aren't named, such as most elements' outer s, or in no orbital, as between the atoms. Most metals' empty p shells aren't projected on, so their neighbours' counts and shares take in part of that weight."], "structure": {"cell": {"a": 3.123, "c": 16.569}, "sites": [["Ti", "2a", 0, 0, 0], ["Ti", "4f", "1/3", "2/3", 0.137], ["As", "2b", 0, 0, 0.25], ["N", "4f", "1/3", "2/3", 0.5731]], "relaxed_in": "r²SCAN", "starting_structure": "a calculated one from the Open Quantum Materials Database"}, "values": {"filled_shells": {"Ti 3d": {"electrons_per_atom": 2.7, "centre_eV": -3.35, "lower_mark_eV": -6.5, "upper_mark_eV": -0.4}, "As 4s": {"electrons_per_atom": 1.6, "centre_eV": -11.94, "lower_mark_eV": -13.5, "upper_mark_eV": -8.4}, "As 4p": {"electrons_per_atom": 3.6, "centre_eV": -3.98, "lower_mark_eV": -6.4, "upper_mark_eV": -1.2}, "N 2p": {"electrons_per_atom": 4.2, "centre_eV": -5.64, "lower_mark_eV": -7.0, "upper_mark_eV": -4.4}}, "states_at_the_fermi_level_per_eV_per_atom": 0.59, "mean_states_per_eV_per_atom_in_ranges_from_the_fermi_level": {"−1.5 to 0 eV": 0.38, "−0.3 to 0 eV": 0.4, "0 to 0.3 eV": 0.65, "0 to 1.5 eV": 0.75}, "shares_at_the_fermi_level_percent": {"Ti 3d": 80, "N 2p": 11, "As 4p": 6, "As 4s": 1, "the rest": 3}, "states_at_the_fermi_level_per_eV_per_atom_of_its_element": {"Ti 3d": 0.95, "As 4s": 0.018, "As 4p": 0.2, "N 2p": 0.19}}, "ground_state": {"method": "r²SCAN", "program": "our DFT code", "energy_above_hull_meV_per_atom": 99, "magnetic_order": "none"}, "notes_on_the_results": {"notes": ["Within 1.5 eV of the Fermi level the density of states, per eV and atom and averaged over about 0.1 eV, is highest (1.29) at the upper end of that range. Within 1.5 eV of the Fermi level it is lowest (0.23) at the lower end of that range."]}, "run_times": {"this_property": ["Our DFT code, r²SCAN single point with density of states (12 atoms, 507 k-points, 2,304-point k-mesh for the density of states): 16 s on 16 vCPUs (AMD EPYC)."]}}